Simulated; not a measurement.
{"material": "A free film of β (C2/m) Ga2O3 with (100) faces, 6 layers of cations thick, in a 2×1 cell, at its crystal's own lattice, bare", "series": ["A free film of β (C2/m) Ga2O3 with (100) faces, 6 layers of cations thick, at its crystal's own lattice, bare. What changes is the cell, in which a larger one allows more reconstructions.", "A free film of β (C2/m) Ga2O3 with (100) faces, 6 layers of cations thick, in a 2×1 cell, at its crystal's own lattice, with both faces ended alike. What changes is the ending."], "method": "Plane-wave PAW DFT in VASP 6.6.1, with static nuclei and a 600 eV cutoff, on a neutral periodic film of Ga24O36 with 14 Å of vacuum and a dipole correction. It was cut from the crystal's r²SCAN+rVV10 structure (indexed on a cell of 12.246, 3.042 and 5.813 Å at 90.0°, 103.8° and 90.0°), with a face of 6.084 × 5.813 Å at 90.0°. Energies are on a 3×3 k-mesh. Levels are on a 3×4 one with Γ, which can miss a band's edge, and so are HSE06's energies, as differences from r²SCAN+rVV10's. One-shot HSE06 is HSE06's energy and levels on r²SCAN+rVV10's orbitals, without self-consistency. There is no vibrational energy, substrate or electrode. The learned potential PET-MAD, with an electrostatic term of ours, relaxed 360 arrangements of a face on 2 cuts of the crystal, with the inside held, and then 19 whole films. With its steps, r²SCAN+rVV10 relaxed 1 structure. No larger cell was searched, and no other phase unless the film fell into it. Every atom was free, with no symmetry. The other functionals' values are single points on that structure and on its crystal's. By our own marks, a film keeps its phase if at most a twentieth of its middle layers' bonds break, as few are new, and as vectors they lie within 0.35 Å of the crystal's on average. A bond that moves by over 1.2 Å counts as broken.", "known_errors": ["r²SCAN+rVV10's bare surface energies, as means over Wulff shapes, against 17 measured on oxides, nearly all by calorimetry on powders: 28% off on average (our mark is 25%), and 7 are too large in size; the changes between them are 79% off (mark 50%), and 37 of 49 go the right way. This missed our marks. The measurements disagree too: monoclinic ZrO2 has 3.45 J/m² by its heat of solution (Radha et al., 2009), and 1.93 by that of adsorbing water (Drazin and Castro, 2015).", "r²SCAN+rVV10's shifts of the outer atoms, against 18 from diffraction on TiO2, Al2O3, MgO and ZnO: 64% off on average (our mark is 40%), and 12 are too large in size; 16 of 18 have the right sign. This missed our marks.", "The crystals' ionisation energies in HSE06, one-shot or self-consistent, against 9 from photoemission on oxides and GaN: 7% off on average (our mark is 10%), and 3 are too large in size; the changes between them are 71% off (mark 50%), and 24 of 27 go the right way. This missed our marks.", "A search with twice the effort, from another seed, found a lower form, by over 0.02 J/m², in 0 of 40 bare films that keep their phase. The largest gain was 0.00 J/m², or 0% of their mean surface energy.", "The records give the forms so found, but a film with no such start may have missed as much.", "In PBEsol, Quantum ESPRESSO's energies for each area differ from VASP's by 1.1% on average, in 82 of our bare films.", "On average over the 11 of our bare Ga2O3 films that had both, one-shot HSE06 differs from self-consistent HSE06 by 0.3% in the energy for each area, +0.09 eV (+1.2%) in the ionisation energy and +0.02 eV (+0.5%) in the gap."], "thickness_at_the_crystal's_density_nm": 1.78, "r²SCAN+rVV10_phase": "Of the 56 bonds that its middle has as cut, it has broken 0, and it has made 0 new. As vectors they lie 0.03 Å from the crystal's. The coordination there is 4.9. So it keeps its phase.", "energies": {"about": "The film's energy over that of its crystal, for the area of its two faces, so it's their mean.", "surface_energy_J_per_m2": {"r²SCAN+rVV10": 0.89, "r²SCAN": 0.675, "PBEsol": 0.591, "LDA": 0.775, "one-shot HSE06": 0.54, "spread_as_percent_of_the_main_value": 39}, "the_compound's_usual_phase": "β (C2/m)", "the_film's_energy_over_that_phase's_crystal_meV_per_cation": {"r²SCAN+rVV10": 163.7, "r²SCAN": 124.2, "PBEsol": 108.8, "LDA": 142.5, "one-shot HSE06": 99.3}}, "r²SCAN+rVV10_stress": {"about": "The film's stress beyond its crystal's, as the mean of its two faces. It's positive where a face would shrink, and x is along the cell's first axis.", "surface_stress_N_per_m": {"xx": 3.32, "yy": 1.53, "xy": 0.0}}, "levels_eV": {"the_top's_vacuum_over_the_bottom's": {"r²SCAN+rVV10": 0.0, "r²SCAN": 0.0, "PBEsol": 0.0, "LDA": 0.0}, "about_the_edges": "Against the vacuum beside each face. The film's own edges are its last filled and first empty levels, wherever in the film they lie. The crystal's edges are those of the bulk, placed by the mean potential at the middle layers' cations, so they leave out surface states and confinement.", "the_film's_own_edges": {"r²SCAN+rVV10": {"top": {"ionisation_energy": 7.34, "electron_affinity": 4.44}, "bottom": {"ionisation_energy": 7.34, "electron_affinity": 4.44}, "gap": 2.9}, "one-shot HSE06": {"top": {"ionisation_energy": 8.18, "electron_affinity": 4.12}, "bottom": {"ionisation_energy": 8.18, "electron_affinity": 4.12}, "gap": 4.05}}, "the_crystal's_edges": {"r²SCAN+rVV10": {"top": {"ionisation_energy": 7.33, "electron_affinity": 4.38}, "bottom": {"ionisation_energy": 7.33, "electron_affinity": 4.38}, "gap": 2.94}, "one-shot HSE06": {"top": {"ionisation_energy": 8.17, "electron_affinity": 4.05}, "bottom": {"ionisation_energy": 8.17, "electron_affinity": 4.05}, "gap": 4.12}}}, "r²SCAN+rVV10_structure": {"about": "Coordinations are Hoppe's effective ones, with their weighted bond lengths. An anion's charge is Bader's, with its hydrogens'. A face's anions are those down to 1.2 Å under its outer layer of cations.", "space_group_within_0.05_A": "P2/m", "its_cut_leaves_two_like_faces": true, "the_crystal": {"coordination": 4.9, "bond_A": 1.931, "bader_charge_e": 1.95, "anions": ["8 O on 3 cations at 1.89 Å, -1.30 e", "4 O on 4 cations at 2.01 Å, -1.31 e"]}, "layers_of_cations_from_the_top": {"coordination": [4.5, 4.9, 4.9, 4.9, 4.9, 4.5], "bond_A": [1.92, 1.928, 1.931, 1.931, 1.928, 1.92], "bader_charge_e": [1.92, 1.96, 1.96, 1.96, 1.96, 1.92]}, "spacings_between_them_A": [2.967, 2.942, 2.969, 2.941, 2.967], "their_changes_from_the_crystal's_percent": [-0.2, -1.1, -0.1, -1.2, -0.2], "each_face's_anions_and_any_foreign_ones_inside": {"top": ["4 O on 3 cations at 1.95 Å, -1.27 e"], "bottom": ["4 O on 3 cations at 1.95 Å, -1.27 e"]}, "cell_A": [[6.084, 0.0, 0.0], [0.0, 5.813, 0.0], [0.0, 0.0, 29.9]], "fractional_positions": {"O": "0.2471 0.7066 0.7665; 0.7471 0.7066 0.7665; 0.2471 0.2749 0.7659; 0.7471 0.2749 0.7659; 0.9971 0.9878 0.7014; 0.4971 0.9878 0.7014; 0.9970 0.4941 0.6940; 0.4970 0.4941 0.6940; 0.2470 0.2099 0.6315; 0.7470 0.2099 0.6315; 0.7469 0.7674 0.6296; 0.2469 0.7674 0.6296; 0.9969 0.9667 0.5684; 0.4969 0.9667 0.5684; 0.9969 0.5200 0.5664; 0.4969 0.5200 0.5664; 0.7470 0.2373 0.5019; 0.2470 0.2373 0.5019; 0.7469 0.7486 0.4980; 0.2469 0.7486 0.4980; 0.4971 0.4660 0.4335; 0.9971 0.4660 0.4335; 0.4972 0.0192 0.4316; 0.9972 0.0192 0.4316; 0.2474 0.2181 0.3703; 0.7474 0.2181 0.3703; 0.7475 0.7754 0.3685; 0.2475 0.7754 0.3685; 0.4977 0.4913 0.3059; 0.9977 0.4913 0.3059; 0.4978 0.9976 0.2986; 0.9978 0.9976 0.2986; 0.2480 0.7108 0.2341; 0.7480 0.7108 0.2341; 0.7480 0.2791 0.2335; 0.2480 0.2791 0.2335", "Ga": "0.9972 0.4913 0.7575; 0.4972 0.4913 0.7575; 0.2471 0.9900 0.7370; 0.7471 0.9900 0.7370; 0.7470 0.4881 0.6598; 0.2470 0.4881 0.6598; 0.4970 0.0029 0.6362; 0.9970 0.0029 0.6362; 0.7470 0.7305 0.5625; 0.2470 0.7305 0.5625; 0.4970 0.2432 0.5367; 0.9970 0.2432 0.5367; 0.4969 0.7427 0.4632; 0.9969 0.7427 0.4632; 0.7472 0.2556 0.4374; 0.2472 0.2556 0.4374; 0.4975 0.9824 0.3638; 0.9975 0.9824 0.3638; 0.2477 0.4972 0.3402; 0.7477 0.4972 0.3402; 0.2478 0.9957 0.2630; 0.7478 0.9957 0.2630; 0.4981 0.4945 0.2425; 0.9981 0.4945 0.2425"}}, "run_times": ["a crystal's r²SCAN+rVV10 relaxation in VASP, with steps from PET-MAD (10 atoms): 616 s on 16 vCPUs (AMD EPYC).", "a search of the faces with the learned potential PET-MAD, 5 runs (30 to 60 atoms): 108 to 244 s each on 16 vCPUs (AMD EPYC, Intel Xeon).", "a film's r²SCAN+rVV10 relaxation in VASP, with steps from PET-MAD (30 atoms): 714 s on 16 vCPUs (Intel Xeon).", "a film's r²SCAN+rVV10 relaxation in VASP, with steps from PET-MAD (60 atoms): 1,512 s on 32 vCPUs (Intel Xeon).", "relaxations with the learned potential PET-MAD, 2 runs (30 to 60 atoms): 26 to 34 s each on 8 vCPUs (AMD EPYC, Intel Xeon).", "a film's single points in VASP, in r²SCAN+rVV10, r²SCAN, PBEsol and the LDA, with Bader's charges by critic2 (60 atoms): 1,545 s on 32 vCPUs (AMD EPYC).", "a film's one-shot HSE06 single point in VASP, after one in r²SCAN+rVV10 (60 atoms): 2,304 s on 32 vCPUs (AMD EPYC).", "a crystal's single points in VASP, in r²SCAN+rVV10, r²SCAN, PBEsol and the LDA, with Bader's charges by critic2, 2 runs (10 to 20 atoms): 281 to 349 s each on 16 vCPUs (AMD EPYC, Intel Xeon).", "a crystal's one-shot HSE06 single point in VASP, after one in r²SCAN+rVV10, 2 runs (10 to 20 atoms): 464 to 770 s each on 16 vCPUs (AMD EPYC)."]}